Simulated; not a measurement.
{"formula": "Dy4GaSbS9", "space_group": "Aea2", "property": "the band gap in LAK, TASK, mTASK or HLE17, semilocal stand-ins for a hybrid", "method": {"name": "a meta-GGA made for gaps, starting from the crystal as relaxed in r²SCAN", "program": "VASP 6.6.1", "settings": {"functional": "TASK"}, "run_in": "TASK", "in_general": "Each meta-GGA is self-consistent on the ground state's structure and magnetic order, without spin–orbit coupling. Against measured gaps, our mean signed errors for s–p semiconductors and for insulators over 4.5 eV were: TASK +0.1 and −0.5 eV, mTASK +0.4 and +0.5, LAK −0.2 and −2.4, HLE17 −0.3 and −1.7, and r²SCAN −0.6 and −2.5. All were low for oxides with empty d shells, and TASK averaged −0.7 in oxides and fluorides. VASP gives the levels, and our own scripts find the band edges. Any check in GPAW calls Libxc through a wrapper of our own for LAK and HLE17, and makes some of its PAW files afresh.", "caveats": ["Our PAW files hold the 4f electrons of Dy in the core, as those of a trivalent ion, so its 4f moments and levels are left out unless a method treats that shell by name."]}, "values": {"band_gap_in_TASK_in_eV": 3.24, "excess_of_the_least_direct_gap_over_the_band_gap_in_TASK_in_eV": 0.05}, "structure": {"cell": {"a": 13.488, "b": 13.842, "c": 14.099}, "sites": [["Dy", "8b", 0.0995, 0.1716, 0], ["Dy", "8b", 0.1039, 0.1093, 0.4534], ["Dy", "8b", 0.1865, 0.1659, 0.719], ["Dy", "8b", 0.1883, 0.3902, 0.4919], ["Ga", "8b", 0.0903, 0.3947, 0.2272], ["Sb", "8b", 0.1141, 0.4204, 0.7634], ["S", "4a", 0, 0, 0.0081], ["S", "4a", 0, 0, 0.6341], ["S", "8b", 0.014, 0.1928, 0.8197], ["S", "8b", 0.0695, 0.254, 0.575], ["S", "8b", 0.0819, 0.0945, 0.257], ["S", "8b", 0.0996, 0.4093, 0.9366], ["S", "8b", 0.1886, 0.3005, 0.1322], ["S", "8b", 0.1968, 0.4866, 0.316], ["S", "8b", 0.2442, 0.2321, 0.3873], ["S", "8b", 0.2464, 0.0578, 0.0713]], "relaxed_in": "r²SCAN", "starting_structure": "a measured one from the Crystallography Open Database"}, "notes_on_the_results": {"notes": ["Band gap in TASK, by VASP, on the structure that r²SCAN gave: 3.24 eV, indirect, from a point near k = (0.32, 0.01, 0) to the zone-boundary point k = (0.5, 0, 1). The least direct gap is 3.29 eV, at a point near k = (0.32, 0.01, 0). Here k is in the reciprocal axes of the conventional cell.", "Band gap in r²SCAN itself, by our DFT code in the ground state: 2.61 eV, indirect, from a point near k = (0.35, 0.03, 0) to the zone-boundary point k = (0, 0, 1)."]}, "run_times": {"this_calculation": ["VASP, TASK ground state and band-edge search (60 atoms, 8 k-points): 3.0 h on 16 vCPUs (AMD EPYC)."]}}